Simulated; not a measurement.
{"formula": "PtCu2Au", "space_group": "P4/mmm", "property": "relaxed structure and formation energy", "method": {"name": "r²SCAN", "program": "dft", "known_error": "On alloys and other crystals with few anions or none in our tests, it missed measured formation enthalpies by 0.05 eV per atom and volumes by 1.5% on average. Its competing phases and elements may have used any of our builds. Put on one zero, their energies agreed within 0.13 meV per atom in nine of ten, but about one magnetic run in fifty ended in another state."}, "notes": ["A learned potential took the relaxation's first steps, and DFT finished it. No distortion of lower symmetry was looked for, except any that an order of spins or orbitals brings, so the crystal may be unstable against one.", "The values with spin–orbit coupling rest on a further run, with no atom moved. All the others leave it out.", "The hull is built from a list of measured and predicted phases of these elements, in the same method. Most of those were relaxed by a learned potential and then loosely by DFT, which in a few left the potential's cell as it was.", "In our tests the cohesive energies of 22 transition metals missed by 0.4 eV per atom on average, and a compound carries its elements' errors in proportion.", "The states at the Fermi level are averaged over about 0.1 eV.", "The formation energy is relative to fcc Pt, fcc Cu and fcc Au."], "structure": {"cell": {"a": 2.811, "c": 7.064}, "sites": [["Pt", "1a", 0, 0, 0], ["Cu", "2h", 0.5, 0.5, 0.2416], ["Au", "1b", 0, 0, 0.5]], "relaxed_in": "r²SCAN", "before_relaxation": {"source": "a calculated one from the Alexandria database", "space_group": "P4/mmm", "cell": {"a": 2.813, "c": 7.314}, "sites": [["Pt", "1a", 0, 0, 0], ["Cu", "2h", 0.5, 0.5, 0.2409], ["Au", "1b", 0, 0, 0.5]]}}, "values": {"formation_energy_eV_per_atom": -0.133, "energy_above_hull_meV_per_atom": 0, "cohesive_energy_eV_per_atom": 4.36, "band_gap_eV": 0.0, "states_at_fermi_level_per_eV_per_atom": 0.32, "unenhanced_sommerfeld_coefficient_mJ_per_K2_per_mol_of_atoms": 0.74, "density_g_per_cm3": 15.44, "volume_Å3_per_atom": 13.96, "magnetic_order": "none", "formation_energy_with_spin_orbit_eV_per_atom": -0.13, "band_gap_with_spin_orbit_eV": 0.0, "states_at_fermi_level_with_spin_orbit_per_eV_per_atom": 0.34, "dimensions_of_bonding": 3, "is_polar": false, "nearest_neighbours_Å": {"Pt–Cu": 2.62, "Cu–Au": 2.7}, "neighbours": {"Pt": "8 Cu at 2.62 Å and 4 Pt at 2.81 Å [cuboctahedron]", "Cu": "4 Pt at 2.62 Å, 4 Au at 2.70 Å and 4 Cu at 2.81 Å [cuboctahedron]", "Au": "8 Cu at 2.70 Å and 4 Au at 2.81 Å [cuboctahedron]"}, "shortest_distances_of_other_pairs_Å": {"Pt–Au": 3.53}, "lowest_mixture_of_other_formulas": [{"formula": "PtCu3Au2", "space_group": "Cmmm", "share_of_atoms": 0.75, "formation_energy_eV_per_atom": -0.112, "structure_is_from": "Alexandria"}, {"formula": "PtCu", "space_group": "R-3m", "share_of_atoms": 0.25, "formation_energy_eV_per_atom": -0.184, "structure_is_from": "the Materials Project"}], "energy_above_that_mixture_meV_per_atom": -3}, "notes_on_the_results": {"notes": ["Another structure of this formula, one from Alexandria in space group Cmmm, lies 2 meV per atom below the crystal, which counts as a tie, and has nearly the same volume.", "No lower state came from starting with parallel spins."]}, "run_times": {"relaxation_and_ground_state": ["The learned potential PET-MAD, first guess at the structure, which DFT may not use (4 atoms): 16 s on 4 vCPUs (AMD EPYC).", "r²SCAN single point, 4 runs (4 atoms): from 5 s (588 k-points, light settings) to 8 s (588 k-points, spin-polarised, light settings) on 4 vCPUs (AMD EPYC), summing to 28 s.", "r²SCAN relaxation (4 atoms, 726 k-points, 6 steps): 12 s on 4 vCPUs (AMD EPYC).", "r²SCAN relaxation (4 atoms, 3,888 k-points, 6 steps): 12 s on 16 vCPUs (AMD EPYC).", "r²SCAN single point with band energies (4 atoms, 768 k-points, bands at 348 k-points): 10 s on 4 vCPUs (AMD EPYC).", "r²SCAN single point with density of states (4 atoms, 3,200 k-points): 21 s on 4 vCPUs (AMD EPYC).", "r²SCAN+SOC single point with density of states (4 atoms, 3,200 k-points): 15 s on 16 vCPUs (AMD EPYC).", "Together these used 13 vCPU-minutes."]}}